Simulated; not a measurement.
{"formula": "La8RhAl2", "space_group": "Immm", "property": "optical response and colour of a metal", "method": {"name": "r²SCAN", "program": "dft", "known_error": "In our tests on 21 metals, its reflectance near 633 nm missed the measured one by 4 percentage points in the median, but by 19 to 28 in copper, TiN and AuAl₂, and in an earlier test by 38 in VN."}, "notes": ["The spectrum is that of independent particles, without local fields or spin–orbit coupling. The free electrons' damping isn't calculated, but taken as 0.1 eV. The transitions between bands are smeared by 0.1 eV, and their lifetimes, which would smooth peaks and dips, are left out.", "A reflectance is a flat surface's at normal incidence, and the colour is that of its mirror reflection in daylight. They and ε are means over polarisations. The film is free-standing and has that mean ε, and the sunlight is AM1.5G. The sphere is far smaller than the wavelength, and a value for a range is a mean over photon energy.", "r²SCAN misplaces the f levels of La, so the transitions from or to them are unreliable.", "The lowest plasmon is taken as the first energy at which ε₁ rises through zero with an ε₂ under 2, or under 5 if that zero is sharp. The strongest peak of energy loss can lie far higher. Over 8 eV ε₁ often grazes zero, so the plasmon can be many eV wide, and another zero could have counted. Its energy hasn't been tested against measurement."], "structure": {"cell": {"a": 5.547, "b": 7.119, "c": 16.703}, "sites": [["La", "4g", 0, 0.2702, 0], ["La", "4i", 0, 0, 0.2008], ["La", "8l", 0, 0.237, 0.3712], ["Rh", "2b", 0, 0.5, 0.5], ["Al", "4j", 0.5, 0, 0.3149]], "relaxed_in": "r²SCAN", "starting_structure": "a calculated one from the Alexandria database"}, "values": {"unscreened_plasma_energy_of_free_electrons_eV": 2.55, "least_unscreened_plasma_energy_over_polarisations_eV": 2.42, "polarisation_of_plasmon_and_onset": "along b", "lowest_plasmon_eV": 10.59, "interband_onset_eV": null, "reflectance_percent": {"450 nm": 60, "550 nm": 62, "633 nm": 65, "650 nm": 65}, "permittivity_at_633_nm": {"ε1": -9.0, "ε2": 24}, "interband_ε2": {"0.5 eV": 89, "0.75 eV": 60, "1 eV": 47, "1.25 eV": 43, "1.5 eV": 33, "2 eV": 23, "3 eV": 12, "5 eV": 6.2}, "plasmonic_quality_−ε1/ε2_at_633_nm": 0.37, "colour_CIELAB": {"L*": 83, "a*": 2, "b*": 2, "C*": 2}, "sunlight_absorbed_by_an_opaque_piece_percent": 35, "daylight_through_a_10_nm_film_percent": 21, "width_of_hyperbolic_range_eV": 0.0, "absorption_of_a_small_sphere_in_water_um2_per_um3": {"400 to 700 nm": 15, "700 to 1350 nm": 3.9}, "mean_interband_ε2_from_800_to_2500_nm": 51}, "ground_state": {"method": "r²SCAN", "program": "dft", "energy_above_hull_meV_per_atom": 50, "magnetic_order": "none"}, "notes_on_the_results": {"notes": ["The free electrons' plasma energy is 2.55 eV (2.5 along a, 2.7 along b and 2.4 along c). The plasmon is given for light polarised along b, where the crystal conducts best. That polarisation's ε₁ first rises through zero at 0.89 eV, but with an ε₂ of 48 that is too damped to count as a plasmon. The lowest zero that is sharp, or has little loss, is the plasmon at 10.59 eV.", "For light polarised along b, the ε₂ of the transitions between bands is already over 1 at 0.3 eV, the lowest energy that is looked at, so no onset is given. A clear window, in which it stays under 1 just above the plasmon, is looked for only where the plasmon lies under 5 eV.", "The absorption of a small sphere of it in water has no strong, clear peak between 0.5 and 5 eV, but rises to 87 μm² per μm³ by 5 eV. The sphere's plasmon needs ε₁ near −3.5 and a small ε₂.", "From 0.34 eV to 1.17 eV, ε₁ is negative for one polarisation and positive for another. But to count as hyperbolic it has to be larger in size than ε₂ in both, and no such range is 0.05 eV wide. Within that stretch it comes nearest at 0.61 eV, where ε is 11 + 70i along a, −7.1 + 63i along b and −37 + 101i along c."]}, "run_times": {"this_property": ["r²SCAN single point with independent-particle optics (11 atoms, 200 k-points, 100-point k-mesh for the optics, 248 bands, k·p interpolation between the k-points): 3.0 min on 4 vCPUs (AMD EPYC)."]}}